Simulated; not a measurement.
{"formula": "Zr3Ir2", "space_group": "P-3m1", "property": "optical response and colour of a metal", "method": {"name": "r²SCAN", "program": "dft", "known_error": "In our tests on 21 metals, its reflectance near 633 nm missed the measured one by 4 percentage points in the median, but by 19 to 28 in copper, TiN and AuAl₂, and in an earlier test by 38 in VN."}, "notes": ["The spectrum is that of independent particles, without local fields or spin–orbit coupling. The free electrons' damping isn't calculated, but taken as 0.1 eV. The transitions between bands are smeared by 0.1 eV, and their lifetimes, which would smooth peaks and dips, are left out.", "A reflectance is a flat surface's at normal incidence, and the colour is that of its mirror reflection in daylight. They and ε are means over polarisations. The film is free-standing and has that mean ε, and the sunlight is AM1.5G. The sphere is far smaller than the wavelength, and a value for a range is a mean over photon energy. The dip is the lowest clear local minimum from 390 to 750 nm, and its place is only rough.", "The lowest plasmon is taken as the first energy at which ε₁ rises through zero with an ε₂ under 2, or under 5 if that zero is sharp. The strongest peak of energy loss can lie far higher. Over 8 eV ε₁ often grazes zero, so the plasmon can be many eV wide, and another zero could have counted. Its energy hasn't been tested against measurement."], "structure": {"cell": {"a": 4.554, "c": 5.703}, "sites": [["Zr", "1a", 0, 0, 0], ["Zr", "2d", "1/3", "2/3", 0.3422], ["Ir", "2d", "1/3", "2/3", 0.8275]], "relaxed_in": "r²SCAN", "starting_structure": "a calculated one from the Alexandria database"}, "values": {"unscreened_plasma_energy_of_free_electrons_eV": 4.43, "least_unscreened_plasma_energy_over_polarisations_eV": 4.21, "polarisation_of_plasmon_and_onset": "along c", "lowest_plasmon_eV": 13.27, "interband_onset_eV": null, "reflectance_percent": {"450 nm": 40, "550 nm": 48, "633 nm": 49, "650 nm": 50}, "permittivity_at_633_nm": {"ε1": 2.5, "ε2": 17}, "dip_in_reflectance": {"wavelength_nm": 400, "reflectance_percent": 37}, "interband_ε2": {"0.5 eV": 39, "0.75 eV": 28, "1 eV": 25, "1.25 eV": 23, "1.5 eV": 21, "2 eV": 17, "3 eV": 11, "5 eV": 16}, "colour_CIELAB": {"L*": 75, "a*": -2, "b*": 7, "C*": 8}, "sunlight_absorbed_by_an_opaque_piece_percent": 47, "daylight_through_a_10_nm_film_percent": 27, "width_of_hyperbolic_range_eV": 0.0, "absorption_of_a_small_sphere_in_water_um2_per_um3": {"400 to 700 nm": 15, "700 to 1350 nm": 6.0}, "mean_interband_ε2_from_800_to_2500_nm": 26}, "ground_state": {"method": "r²SCAN", "program": "dft", "energy_above_hull_meV_per_atom": 51, "magnetic_order": "none"}, "notes_on_the_results": {"notes": ["The free electrons' plasma energy is 4.43 eV (4.2 across c and 4.9 along c). The plasmon is given for light polarised along c, where the crystal conducts best. That polarisation's ε₁ first rises through zero at 0.86 eV, but with an ε₂ of 23 that is too damped to count as a plasmon. The lowest zero that is sharp, or has little loss, is the plasmon at 13.27 eV.", "Up to 8 eV, the mean ε₂ of the transitions between bands has a local peak of 17 at 4.7 eV. For light polarised along c, the ε₂ of the transitions between bands is already over 1 at 0.3 eV, the lowest energy that is looked at, so no onset is given. A clear window, in which it stays under 1 just above the plasmon, is looked for only where the plasmon lies under 5 eV.", "Between 0.5 and 5 eV, a small sphere of it in water absorbs with its most prominent peak at 2.72 eV, where its cross-section for each volume is 20 μm² per μm³ and ε is 2.2 + 12i for the polarisation that absorbs most. By 5 eV that cross-section has risen further, to 34. The sphere's plasmon needs ε₁ near −3.5 and a small ε₂.", "From 0.86 eV to 1.26 eV, ε₁ is negative for one polarisation and positive for another, and that is the widest of several such stretches. But to count as hyperbolic it has to be larger in size than ε₂ in both, and no such range is 0.05 eV wide. Within that stretch it comes nearest at 1.05 eV, where ε is −5.8 + 26i across c and 5.5 + 26i along c.", "The remaining notes are on the crystal's structure and ground state.", "Another structure of this formula, one built by analogy with a form of Ho₃Ir₂, in space group I4/mcm, lies 36 meV per atom below the crystal."]}, "run_times": {"this_property": ["r²SCAN single point with independent-particle optics (5 atoms, 800 k-points, 91 bands, k·p interpolation between the k-points): 35 s on 4 vCPUs (AMD EPYC)."]}}